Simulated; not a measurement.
{"series": "Exchange of Br in WO2Br2 with a co-reactant, in the gas", "what_changes": "the co-reactant", "about": "These values are gathered from the members' own records, and the series may have further members that aren't given here. A pair of members is compared in the methods that have both. The methods disagree on it if two put it in opposite orders, each by more than any stated margin, and it's otherwise too close to tell if one is within that margin. Signs are counted likewise. A percentage is null where the mean size is within the margin. Agreement between methods doesn't show that they're right.", "quantities": [{"quantity": "the reaction's enthalpy at 298 K, in kJ/mol", "methods_and_checks": ["Single points, in Gaussian bases, on PBE0-D3(BJ) structures, with shared vibrational and spin–orbit terms. CCSD(T) is in a triple-zeta basis, with MP2's correction to quadruple zeta. A member may never have been made. The check that follows covers only the members that are marked as within it. On 30 measured exchange enthalpies (nearly all the mean, per ligand, of replacing all of a centre's halides, methyls or hydrides with HF or water), ωB97M-V is off by a mean of 5 kJ/mol (11%), and passes the marks that were set beforehand."], "members": [{"member": "H2, which leaves H on the centre and gives H–Br", "ωB97M-V": 113.0, "PBE0-D3(BJ)": 121.0, "r²SCAN-D4": 132.1, "ωB97M(2)": 125.8, "CCSD(T)": 123.3}, {"member": "SiH4, which leaves H on the centre and gives SiH3–Br", "ωB97M-V": 42.2, "PBE0-D3(BJ)": 49.8, "r²SCAN-D4": 57.3, "ωB97M(2)": 54.4, "CCSD(T)": 52.5}, {"member": "NH3, which leaves NH2 on the centre and gives H–Br", "ωB97M-V": 29.6, "PBE0-D3(BJ)": 35.5, "r²SCAN-D4": 36.7, "ωB97M(2)": 42.2, "CCSD(T)": 38.2}], "agreement": {"margin": 4.0, "all methods": {"on_each_member's_sign": {"agree": 3, "disagree": 0}, "on_each_pair's_order": {"agree": 3, "disagree": 0}}, "PBE0-D3(BJ) against ωB97M-V": {"on_each_member's_sign": {"agree": 3, "disagree": 0}, "on_each_pair's_order": {"agree": 3, "disagree": 0}, "mean_difference": 7.17, "mean_absolute_difference_as_percent_of_the_mean_size": 11.6, "mean_absolute_difference_in_changes_between_members_as_percent_of_their_mean_size": 2.5}, "r²SCAN-D4 against ωB97M-V": {"on_each_member's_sign": {"agree": 3, "disagree": 0}, "on_each_pair's_order": {"agree": 3, "disagree": 0}, "mean_difference": 13.8, "mean_absolute_difference_as_percent_of_the_mean_size": 22.3, "mean_absolute_difference_in_changes_between_members_as_percent_of_their_mean_size": 14.4}, "ωB97M(2) against ωB97M-V": {"on_each_member's_sign": {"agree": 3, "disagree": 0}, "on_each_pair's_order": {"agree": 3, "disagree": 0}, "mean_difference": 12.5, "mean_absolute_difference_as_percent_of_the_mean_size": 20.3, "mean_absolute_difference_in_changes_between_members_as_percent_of_their_mean_size": 0.7}, "CCSD(T) against ωB97M-V": {"on_each_member's_sign": {"agree": 3, "disagree": 0}, "on_each_pair's_order": {"agree": 3, "disagree": 0}, "mean_difference": 9.73, "mean_absolute_difference_as_percent_of_the_mean_size": 15.8, "mean_absolute_difference_in_changes_between_members_as_percent_of_their_mean_size": 2.0}}}, {"quantity": "the saddle point's enthalpy over the separate reactants at 298 K, in kJ/mol", "methods_and_checks": ["Single points, in Gaussian bases, on PBE0-D3(BJ) structures, with shared vibrational and spin–orbit terms. CCSD(T) is in a triple-zeta basis, with MP2's correction to quadruple zeta. A member may never have been made. The check that follows covers only the members that are marked as within it. A check on 9 measured activation energies (of β-hydride elimination from alkyls of B, Al and Ga, and of the decay of SiH4, Si2H6 and GeH4) missed its marks, as only 5 gave a saddle in PBE0. With ωB97M-V added for such saddles, 9 of the same cases give one, and ωB97M-V is off by a mean of 10 kJ/mol (6.3%), and most on Si2H6, whose saddle lies under its products. Its changes between like molecules are 83% off, and too few are clear for a verdict. Any complex of the two reactants isn't calculated here. Where a Lewis acid meets a base such as NH3 or H2O, the barrier from their complex can be higher by 100 kJ/mol or more."], "members": [{"member": "H2, which leaves H on the centre and gives H–Br", "ωB97M-V": 147.8, "PBE0-D3(BJ)": 136.5, "r²SCAN-D4": 142.9, "ωB97M(2)": 151.3, "CCSD(T)": 151.6}, {"member": "SiH4, which leaves H on the centre and gives SiH3–Br", "ωB97M-V": 107.2, "PBE0-D3(BJ)": 96.6, "r²SCAN-D4": 104.7, "ωB97M(2)": 108.4, "CCSD(T)": 109.9}, {"member": "NH3, which leaves NH2 on the centre and gives H–Br", "ωB97M-V": 66.6, "PBE0-D3(BJ)": 55.5, "r²SCAN-D4": 53.8, "ωB97M(2)": 71.6, "CCSD(T)": 69.8}], "agreement": {"margin": 4.0, "all methods": {"on_each_member's_sign": {"agree": 3, "disagree": 0}, "on_each_pair's_order": {"agree": 3, "disagree": 0}}, "PBE0-D3(BJ) against ωB97M-V": {"on_each_member's_sign": {"agree": 3, "disagree": 0}, "on_each_pair's_order": {"agree": 3, "disagree": 0}, "mean_difference": -11.0, "mean_absolute_difference_as_percent_of_the_mean_size": 10.3, "mean_absolute_difference_in_changes_between_members_as_percent_of_their_mean_size": 0.9}, "r²SCAN-D4 against ωB97M-V": {"on_each_member's_sign": {"agree": 3, "disagree": 0}, "on_each_pair's_order": {"agree": 3, "disagree": 0}, "mean_difference": -6.73, "mean_absolute_difference_as_percent_of_the_mean_size": 6.3, "mean_absolute_difference_in_changes_between_members_as_percent_of_their_mean_size": 12.7}, "ωB97M(2) against ωB97M-V": {"on_each_member's_sign": {"agree": 3, "disagree": 0}, "on_each_pair's_order": {"agree": 3, "disagree": 0}, "mean_difference": 3.23, "mean_absolute_difference_as_percent_of_the_mean_size": 3.0, "mean_absolute_difference_in_changes_between_members_as_percent_of_their_mean_size": 4.7}, "CCSD(T) against ωB97M-V": {"on_each_member's_sign": {"agree": 3, "disagree": 0}, "on_each_pair's_order": {"agree": 3, "disagree": 0}, "mean_difference": 3.23, "mean_absolute_difference_as_percent_of_the_mean_size": 3.0, "mean_absolute_difference_in_changes_between_members_as_percent_of_their_mean_size": 1.4}}}]}